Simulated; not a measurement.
{"material": "amorphous SiO₂/largely crystalline HfO₂ with an oxide layer of 75% Ga and 25% La", "family": "dipole layers between amorphous silica and largely crystalline hafnia", "design": {"dopant": "Ga", "codopant": "La", "share": 25}, "added_cations_1e14_per_cm2": {"Ga": 5.44, "La": 1.81}, "method": "Learned potentials made this structure. NEP89 quenched the two films, and PET-MAD relaxed them, and then, with every mass set to 25 u, melted the middle of the stack at 5000 K, held it at 3200 K for 4.5 ps, cooled it to 1400 K in 9 ps and then to 100 K, and relaxed it. r²SCAN at 500 eV (PAW, Γ point, dipole correction) then relaxed it for up to 12 steps, towards 0.12 eV/Å. Atoms tagged 0 stayed where the potentials put them, and those tagged 2 moved as one body. The undoped stacks' and crystalline oxides' values were calculated beforehand in the DFT code, with the same PAW files. A threshold shift is the vacuum step of a blank, which is the same stack with a layer of HfO₂, less this stack's.", "check_against_measurements": "This method missed its check: for six elements, differences between mean shifts were 0.32 V off, where 0.25 was allowed and predicting no change gives 0.44. That supports a large change's direction, and not its size. The other quantities are unchecked. No measured shift was compared for Ga.", "limits": "There is no silicon channel, gate metal or fixed charge, and the layer was put at the interface by hand. The potentials have no explicit long-range electrostatics. PET-MAD's energies favour large dipoles more than r²SCAN's do, so it probably exaggerates differences between layers. The slab's free faces can set its gap. The melt's height is fixed by an assumed volume for each oxide, which the added thickness mostly repeats.", "note": "This is one small glass. Its step scatters from glass to glass by 0.6 to 1.2 V, depending on the layer, so only the mean of many is a prediction. A state's shares are as the DFT code divides it among the atoms, and another division would give other shares.", "zero_of_the_shifts": "The blank only adds HfO₂ to HfO₂, which should shift nothing, yet its vacuum step lies 0.26 ± 0.05 V from that of the stack with no layer, for an unknown cause. So the zero of these shifts is unsure by about that much, and those from the blank were mostly more negative than the measured ones. This layer's mean shift is negative from the blank and positive from the stack with no layer, so the calculation doesn't show which way it moves a threshold.", "threshold_shift_of_all_cells_V": {"mean": -0.151, "standard_error": 0.07, "cells": 128, "mean_from_the_stack_with_no_layer": 0.114}, "r2SCAN": {"vacuum_step_hafnia_less_silica_eV": -2.025, "slab_gap_eV": 3.995, "highest_filled_state_shares": {"Si": 0.01, "O": 0.94, "Hf": 0.0, "Ga": 0.04, "La": 0.0}, "lowest_empty_state_shares": {"Si": 0.02, "O": 0.52, "Hf": 0.26, "Ga": 0.14, "La": 0.06}, "threshold_shift_V": -0.377, "largest_force_left_eV_per_angstrom": 0.115, "dopants": {"Ga": {"effective_coordination_number": 3.98, "oxygen_bond_angstrom": 1.869, "share_of_its_oxygens_on_Si": 0.35, "share_of_its_oxygens_on_Hf": 0.65}, "La": {"effective_coordination_number": 5.46, "oxygen_bond_angstrom": 2.457, "share_of_its_oxygens_on_Si": 0.09, "share_of_its_oxygens_on_Hf": 0.91}}, "Si_O_Si_bridges": 42, "oxygens_on_one_Si": 12, "O_O_bonds": 0}, "structure_from_the_learned_potentials": {"cell_angstrom": [10.5, 10.5, 29.0], "elements": "Si O O O O O Si Si Si O O Si O O O O Si O Si O O Si Si O O O Si O O Si O O Si Si O Si O Si O O Si Si Si O O O O O Si O O O O O O O O O Si O O O Si O Si O Si O O O Si O Hf Hf Hf O O O O O O O O O O O O Hf Hf Hf O O Hf Hf Hf O Hf Hf O Hf Hf O O O O O Hf O O O Hf Hf O Hf O O O Hf O Hf O O O O O O O O Hf O O O O O O Hf Hf Hf O Hf O O O O O Ga O O O O O Ga O O Ga Ga O O O Ga La La Ga O", "tags": "11100010111010010101100000010100011110001100100101010010101101101001010122221122211221111112112221212121112211112111221221111222221221212221112211111111111111111111", "positions_angstrom": [[9.5, 5.753, 11.432], [9.225, 5.277, 9.896], [4.426, 10.03, 10.114], [1.648, 9.165, 5.685], [3.771, 7.743, 5.307], [7.476, 1.032, 5.948], [10.406, 2.008, 16.745], [8.667, 5.42, 8.361], [6.506, 5.31, 11.835], [3.042, 0.046, 16.504], [4.071, 2.619, 11.087], [5.131, 8.196, 6.094], [0.184, 9.865, 12.453], [7.151, 5.95, 8.241], [3.136, 3.356, 7.25], [6.129, 6.922, 11.535], [9.757, 3.975, 6.339], [8.066, 5.564, 12.149], [4.71, 3.02, 7.222], [0.483, 7.663, 17.519], [2.073, 3.854, 9.733], [0.182, 9.459, 6.301], [2.316, 7.725, 6.004], [6.136, 0.165, 7.97], [9.752, 8.157, 5.964], [8.655, 4.036, 7.528], [6.038, 0.501, 6.411], [1.981, 9.769, 10.588], [9.465, 2.635, 5.534], [2.502, 3.043, 11.147], [4.958, 1.707, 6.284], [1.26, 6.576, 5.584], [10.224, 6.617, 6.149], [3.372, 8.984, 10.782], [9.777, 5.878, 15.756], [5.483, 2.752, 10.307], [2.377, 7.362, 15.458], [5.891, 5.716, 7.252], [1.317, 1.88, 8.552], [0.708, 3.971, 7.056], [5.918, 10.433, 9.581], [2.719, 4.242, 14.061], [0.189, 0.71, 8.711], [9.818, 6.382, 7.72], [10.016, 7.316, 11.494], [0.458, 9.828, 7.877], [9.933, 0.17, 5.585], [6.294, 1.327, 10.375], [9.016, 1.282, 6.302], [1.595, 1.726, 11.544], [6.062, 6.858, 6.078], [10.261, 0.483, 10.222], [9.345, 1.273, 7.922], [4.539, 5.926, 8.144], [3.504, 7.602, 9.946], [2.402, 7.455, 7.614], [9.923, 8.066, 14.112], [9.585, 5.311, 5.411], [0.935, 0.253, 11.314], [2.465, 3.951, 12.502], [4.741, 8.423, 7.665], [8.171, 8.896, 12.302], [9.77, 8.505, 12.594], [5.104, 2.772, 8.767], [6.682, 8.475, 11.595], [5.697, 9.625, 5.588], [1.774, 3.389, 8.121], [10.425, 4.892, 12.436], [5.662, 4.224, 6.653], [6.239, 4.181, 10.646], [3.788, 7.325, 8.42], [6.805, 9.149, 10.108], [4.401, 4.534, 23.253], [7.901, 9.786, 23.271], [6.151, 1.869, 22.156], [7.901, 0.754, 21.879], [2.634, 7.22, 19.982], [4.738, 7.597, 17.698], [6.152, 8.492, 23.64], [4.402, 3.28, 21.668], [7.904, 8.535, 21.686], [7.706, 6.682, 17.09], [9.276, 0.836, 16.985], [6.149, 5.681, 23.686], [6.148, 0.435, 23.692], [1.317, 4.595, 14.864], [5.806, 4.881, 16.221], [1.187, 5.984, 16.622], [4.194, 6.195, 19.135], [3.128, 8.761, 14.147], [0.764, 5.063, 18.366], [4.401, 0.753, 21.871], [8.075, 4.702, 16.645], [1.1, 3.521, 19.478], [4.4, 9.788, 23.268], [0.9, 0.754, 21.872], [0.901, 4.535, 23.258], [7.878, 3.181, 19.497], [4.403, 8.533, 21.684], [4.416, 6.467, 15.923], [7.899, 4.533, 23.256], [7.487, 1.71, 12.824], [2.651, 0.438, 23.689], [5.839, 9.437, 12.598], [4.766, 8.49, 15.284], [2.971, 4.484, 19.684], [2.652, 7.123, 22.165], [9.647, 3.242, 23.632], [7.302, 2.834, 17.577], [0.714, 1.648, 15.4], [4.464, 3.099, 19.508], [0.875, 8.039, 19.455], [9.654, 8.494, 23.642], [7.864, 6.945, 19.106], [8.361, 4.93, 18.798], [6.059, 7.219, 20.01], [7.901, 6.009, 21.873], [9.65, 1.872, 22.16], [4.163, 2.454, 17.645], [9.652, 7.125, 22.166], [2.653, 5.682, 23.686], [2.663, 1.95, 19.995], [6.109, 10.405, 17.344], [3.232, 5.606, 17.293], [9.685, 2.509, 19.935], [2.652, 3.242, 23.624], [0.896, 3.281, 21.674], [9.652, 0.437, 23.693], [2.651, 1.871, 22.154], [7.9, 3.282, 21.671], [4.069, 9.956, 18.863], [9.651, 5.682, 23.686], [0.902, 6.006, 21.872], [9.665, 7.168, 20.066], [0.901, 8.532, 21.684], [7.328, 1.077, 16.417], [0.901, 9.788, 23.267], [6.152, 7.124, 22.164], [6.15, 3.24, 23.625], [2.501, 0.58, 18.445], [6.2, 1.94, 20.029], [5.584, 4.684, 19.262], [4.402, 6.007, 21.868], [2.651, 8.494, 23.638], [1.095, 2.112, 17.927], [6.964, 3.15, 13.745], [3.384, 8.368, 12.278], [7.974, 8.839, 18.603], [5.94, 4.541, 13.131], [8.343, 4.026, 14.648], [3.755, 5.418, 14.354], [4.868, 3.257, 16.148], [2.709, 0.099, 13.813], [3.368, 2.925, 14.916], [10.014, 4.786, 14.207], [4.568, 9.396, 17.016], [9.715, 3.443, 16.781], [7.707, 10.194, 14.985], [1.101, 9.92, 19.068], [2.447, 1.255, 15.136], [6.208, 9.768, 19.722], [9.059, 8.449, 16.174], [7.16, 0.023, 13.273], [6.119, 2.235, 15.21]]}, "structure_after_r2SCAN": {"cell_angstrom": [10.5, 10.5, 29.0], "elements": "Si O O O O O Si Si Si O O Si O O O O Si O Si O O Si Si O O O Si O O Si O O Si Si O Si O Si O O Si Si Si O O O O O Si O O O O O O O O O Si O O O Si O Si O Si O O O Si O Hf Hf Hf O O O O O O O O O O O O Hf Hf Hf O O Hf Hf Hf O Hf Hf O Hf Hf O O O O O Hf O O O Hf Hf O Hf O O O Hf O Hf O O O O O O O O Hf O O O O O O Hf Hf Hf O Hf O O O O O Ga O O O O O Ga O O Ga Ga O O O Ga La La Ga O", "tags": "11100010111010010101100000010100011110001100100101010010101101101001010122221122211221111112112221212121112211112111221221111222221221212221112211111111111111111111", "positions_angstrom": [[9.506, 5.824, 11.384], [9.248, 5.27, 9.878], [4.419, 10.097, 10.071], [1.648, 9.165, 5.685], [3.771, 7.743, 5.307], [7.476, 1.032, 5.948], [10.445, 2.19, 16.683], [8.667, 5.42, 8.361], [6.492, 5.412, 11.797], [3.101, 0.236, 16.426], [4.074, 2.672, 11.098], [5.131, 8.196, 6.094], [0.223, 9.903, 12.452], [7.151, 5.95, 8.241], [3.136, 3.356, 7.25], [6.115, 7.033, 11.551], [9.757, 3.975, 6.339], [8.057, 5.66, 12.073], [4.71, 3.02, 7.222], [0.538, 7.882, 17.445], [2.074, 3.881, 9.718], [0.182, 9.459, 6.301], [2.316, 7.725, 6.004], [6.136, 0.165, 7.97], [9.752, 8.157, 5.964], [8.655, 4.036, 7.528], [6.038, 0.501, 6.411], [1.982, 9.835, 10.553], [9.465, 2.635, 5.534], [2.505, 3.102, 11.141], [4.958, 1.707, 6.284], [1.26, 6.576, 5.584], [10.224, 6.617, 6.149], [3.374, 9.05, 10.738], [9.811, 6.047, 15.761], [5.481, 2.806, 10.306], [2.434, 7.566, 15.396], [5.891, 5.716, 7.252], [1.317, 1.88, 8.552], [0.708, 3.971, 7.056], [5.919, 10.494, 9.574], [2.741, 4.409, 14.012], [0.189, 0.71, 8.711], [9.818, 6.382, 7.72], [10.004, 7.394, 11.4], [0.458, 9.828, 7.877], [9.933, 0.17, 5.585], [6.298, 1.378, 10.389], [9.016, 1.282, 6.302], [1.59, 1.793, 11.54], [6.062, 6.858, 6.078], [10.258, 0.514, 10.228], [9.345, 1.273, 7.922], [4.539, 5.926, 8.144], [3.503, 7.645, 9.941], [2.402, 7.455, 7.614], [9.884, 8.053, 14.027], [9.585, 5.311, 5.411], [0.948, 0.312, 11.31], [2.46, 4.053, 12.471], [4.741, 8.423, 7.665], [8.197, 9.008, 12.249], [9.778, 8.56, 12.528], [5.104, 2.772, 8.767], [6.689, 8.579, 11.593], [5.697, 9.625, 5.588], [1.774, 3.389, 8.121], [10.425, 5.001, 12.416], [5.662, 4.224, 6.653], [6.211, 4.258, 10.626], [3.788, 7.325, 8.42], [6.799, 9.212, 10.096], [4.429, 4.811, 23.18], [7.929, 10.063, 23.198], [6.178, 2.146, 22.083], [7.929, 1.031, 21.806], [2.65, 7.475, 19.907], [4.761, 7.794, 17.63], [6.18, 8.769, 23.567], [4.43, 3.558, 21.595], [7.932, 8.813, 21.612], [7.698, 6.864, 17.023], [9.326, 1.011, 16.936], [6.176, 5.958, 23.612], [6.175, 0.712, 23.619], [1.351, 4.794, 14.82], [5.831, 5.038, 16.148], [1.243, 6.192, 16.563], [4.206, 6.432, 19.078], [3.206, 8.946, 14.1], [0.795, 5.27, 18.301], [4.429, 1.03, 21.798], [8.089, 4.883, 16.583], [1.136, 3.73, 19.398], [4.428, 10.065, 23.195], [0.928, 1.032, 21.798], [0.928, 4.812, 23.185], [7.92, 3.394, 19.423], [4.431, 8.81, 21.611], [4.471, 6.638, 15.853], [7.927, 4.81, 23.183], [7.584, 1.865, 12.786], [2.678, 0.715, 23.616], [5.881, 9.578, 12.593], [4.848, 8.658, 15.224], [3.0, 4.721, 19.619], [2.68, 7.401, 22.092], [9.675, 3.519, 23.558], [7.333, 3.02, 17.516], [0.741, 1.822, 15.33], [4.5, 3.353, 19.43], [0.9, 8.29, 19.377], [9.682, 8.771, 23.568], [7.882, 7.144, 19.038], [8.4, 5.14, 18.747], [6.097, 7.476, 19.943], [7.929, 6.286, 21.8], [9.678, 2.149, 22.087], [4.183, 2.648, 17.588], [9.68, 7.402, 22.093], [2.68, 5.959, 23.613], [2.71, 2.188, 19.921], [6.162, 10.596, 17.252], [3.271, 5.812, 17.232], [9.719, 2.722, 19.877], [2.68, 3.519, 23.55], [0.924, 3.559, 21.601], [9.68, 0.714, 23.62], [2.679, 2.148, 22.081], [7.928, 3.559, 21.598], [4.138, 10.174, 18.795], [9.678, 5.959, 23.613], [0.93, 6.284, 21.799], [9.687, 7.425, 19.992], [0.929, 8.809, 21.611], [7.389, 1.259, 16.339], [0.928, 10.066, 23.194], [6.179, 7.401, 22.091], [6.177, 3.517, 23.552], [2.59, 0.818, 18.362], [6.225, 2.191, 19.962], [5.612, 4.94, 19.168], [4.43, 6.284, 21.794], [2.679, 8.771, 23.565], [1.139, 2.316, 17.852], [7.024, 3.301, 13.694], [3.433, 8.489, 12.25], [8.012, 9.03, 18.516], [5.948, 4.658, 13.109], [8.361, 4.23, 14.599], [3.775, 5.593, 14.292], [4.901, 3.414, 16.072], [2.738, 0.27, 13.738], [3.39, 3.099, 14.871], [10.043, 4.992, 14.19], [4.618, 9.582, 16.954], [9.729, 3.609, 16.727], [7.781, 10.363, 14.918], [1.188, 10.158, 18.982], [2.472, 1.428, 15.058], [6.281, 10.009, 19.652], [9.078, 8.596, 16.093], [7.233, 0.173, 13.2], [6.162, 2.389, 15.147]]}, "run_times": ["melt and quench of 2 cells with the learned potential PET-MAD, 64 runs (164 atoms): 2,254 to 5,695 s each on 4 vCPUs (AMD EPYC, Intel Xeon).", "r²SCAN relaxation, 128 runs (164 atoms): 129 to 1,368 s each on 16 vCPUs (AMD EPYC, Intel Xeon).", "HSE06 single point, 4 runs (164 atoms): 398 to 776 s each on 16 vCPUs (AMD EPYC)."]}